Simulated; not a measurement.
{"formula": "CaP2N4", "space_group": "Cc", "property": "large polarons", "method": {"name": "r²SCAN, by Fröhlich's model and Feynman's solution of it, from the band masses, the Born charges and the vibrations at Γ", "program": "dft", "known_error": "In our tests on six simple semiconductors and halides, the electrons' coupling lay within 20% of the value that follows from measurements in five (listed by Devreese, arXiv:cond-mat/0004497) and was half of it in CuCl (whose measured phonon we took from memory), and holes, edges of d or f bands and compounds of Pb, Bi or Po weren't tested."}, "notes": ["Masses are in electron masses, at the polar phonons' energy from each band edge, and α is the Fröhlich coupling. The model leaves out short-range forces, which can trap a carrier whatever its α.", "Here k is in the reciprocal vectors of the cell that is given.", "The remaining notes are on the crystal's structure and ground state.", "The gap in r²SCAN is typically 20 to 30% too narrow, by our tests."], "caution": "Some of these results are doubtful; see the notes after them.", "values": {"electron_frohlich_coupling": 2.34, "electron_polaron_binding_meV": 176, "electron_polaron_mass_m_e": 1.7, "hole_frohlich_coupling": 3.0, "hole_polaron_binding_meV": 225, "hole_polaron_mass_m_e": 3.1, "mean_longitudinal_polar_phonon_meV": 73}, "structure": {"cell": {"a": 6.896, "b": 11.502, "c": 5.325, "beta": 129.46}, "sites": [["Ca", "4a", 0, 0.1299, 0], ["P", "4a", 0.0099, 0.4793, 0.1313], ["P", "4a", 0.3095, 0.1853, 0.7864], ["N", "4a", 0.0294, 0.2367, 0.591], ["N", "4a", 0.1848, 0.492, 0.0233], ["N", "4a", 0.2685, 0.0626, 0.9044], ["N", "4a", 0.3978, 0.1561, 0.5649]], "relaxed_in": "r²SCAN", "starting_structure": "a guess, made by putting other elements into another crystal's structure, and relaxing or resizing it with learned potentials"}, "ground_state": {"method": "r²SCAN", "program": "dft", "energy_above_hull_meV_per_atom": 77, "magnetic_order": "none"}, "notes_on_the_results": {"notes": ["ε∞ is 4.17 and ε₀ is 11.2, and 1/ε∞ − 1/ε₀, as a mean over directions, is 0.150. The longitudinal polar modes that screen most lie between 18 and 150 meV. One mean stands for them only roughly.", "Electrons, at Γ: the conductivity mass is 0.98, and α uses ⟨√m⟩² = 1.1. Summed over the polar modes, α is 2.34, and with a mean phonon of 73 meV the length √(ħ/2mω) is 6.9 Å. The polaron is bound by 176 meV, and its mass is 1.7. With the band's anisotropy, the coupling is taken to add to the polaron's mass as α = 2.63 would in a round band. By direction and band, the masses run from about 0.54 to 2.5 or more, so one mass stands for them only roughly. Another valley at a point near k = (0.52, 0.01, −0.02), 0.14 eV further from the gap, is left out.", "Holes, at the zone-boundary point k = (0, 1, 0): the conductivity mass is 1.3, and α uses ⟨√m⟩² = 1.8. Summed over the polar modes, α is 3.00, and with a mean phonon of 72 meV the length √(ħ/2mω) is 5.4 Å. The polaron is bound by 225 meV, and its mass is 3.1. With the band's anisotropy, the coupling is taken to add to the polaron's mass as α = 3.93 would in a round band. By direction and band, the masses run from about 0.54 to 6.1 or more, so one mass stands for them only roughly. So heavy a carrier, with so short a length, may really be a small polaron, which this model doesn't describe.", "The remaining notes are on the crystal's structure and ground state.", "The crystal lies 77 meV per atom above another structure of this formula, one from our own calculations in space group Ama2."]}, "run_times": {"this_property": ["r²SCAN DFPT Γ-point phonons, permittivity and Born charges with their ground state (14 atoms, 60 k-points, further k-points of its own for the field's response): 24 s on 16 vCPUs (AMD EPYC).", "r²SCAN single point with band energies, 2 runs (14 atoms, 60 k-points, bands at 105 k-points): 10 s each on 16 vCPUs (AMD EPYC).", "r²SCAN single point with band energies, 3 runs (14 atoms, 60 k-points, bands at 15 k-points): 7 to 16 s each on 4 vCPUs (AMD EPYC), summing to 35 s.", "Together these used 14 vCPU-minutes."]}}